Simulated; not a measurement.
{"material": "TaAl₃ on AlN(0001)", "family": "contacts to nitride semiconductors", "design": {"semiconductor": "AlN", "face": "(0001)", "contact": "TaAl3"}, "name": "TaAl₃ on AlN(0001)", "semiconductor": "AlN", "semiconductor_face": "(0001)", "contact": "TaAl3", "contact_structure": "relaxed from COD 4312726", "contact_space_group": "I4/mmm", "spin": "none, so any magnetic order is left out", "terminating_element": null, "segregated_element": null, "method": "Periodic cells of alternating semiconductor and contact, each with two interfaces and its own orientation of the contact, which takes the strain. The learned potential PET-MAD chose each cell's endings and arrangement. Our DFT code then relaxed all but the semiconductor's middle in r²SCAN (PAW, 480 eV). A barrier joins r²SCAN's Fermi level to the bulk's HSE06 band edges through the electrostatic potential in that middle, with spin–orbit coupling in the valence edge. It is the named face's, and the interface energy is the mean of that face's and the opposite one's. The interface energy is against the bulk semiconductor and the strained contact, whose strain energy is the learned potential's, at the chemical potentials given, which are in the middle of any range that is left free, and against the pure element for any added atoms. That with no reservoir has each cell at the potentials that favour it least, of those that the two crystals allow. A relaxation has settled once its forces are under 0.12 eV/Å and the next step promises under 0.03 eV, or once they are under 0.35 eV/Å and two steps have gained under 0.03 eV.", "check_against_measurements": {"summary": "This method failed its comparison with measurements on such contacts. Against published electron barriers of 13 contacts on GaN and AlN, it was 1.16 eV off (root mean square), though studies of n-type and p-type layers differ by more than that among themselves. Within one study, the difference between two contacts was 1.00 eV off, which is worse than the 0.42 eV of predicting none. AlGaN₂, BN, most compounds and interface energies are unchecked. That comparison came before the search was made to favour stoichiometric faces, and a rerun of most of its cases was still worse than predicting none. The calculated gaps of GaN and AlN are 3.15 and 5.61 eV, against a measured 3.43 (Liu et al., MRS Proceedings) and 6.02 (Physical Review B 82, 075208, 2010). So these values are this method's, and aren't known to be a real contact's.", "properties": {}}, "notes": ["with one cell, the barrier is that of the arrangement found, and another search could give a different one", "on this polar face the barrier is rough, as the potential's slope in the semiconductor's middle is followed in a straight line to the face", "every interface is clean and at 0 K; the search lets the outer 3 to 4 Å of each crystal mix, which for a reactive metal can take up most or all of the contact, as that may be only 11 Å thick", "the search is short and can miss the lowest arrangement, and the barriers have no image lowering or band bending", "the k-mesh is shifted to leave out the zone's centre, so states at a band's very edge aren't sampled; a negative barrier means that the Fermi level lies in the band, and its size is rough", "VASP supplied the band edges' small steps from the k-mesh to the true extrema, and the spin–orbit shift", "in choosing the cells, any more or less N than a stoichiometric face has was priced at whichever end of the semiconductor's range of chemical potentials favours it least", "the search could add or remove outer atoms, so the element that meets the contact needn't be the one that usually ends this face"], "electron_barrier_eV": 2.93, "hole_barrier_eV": 2.67, "hse06_band_gap_eV": 5.61, "interface_energy_J_per_m2": 1.85, "interface_energy_with_no_reservoir_J_per_m2": 2.08, "values_are": "means over the cells", "cells_without_a_result": 0, "barrier_standard_error_eV": 0.27, "barrier_standard_error_is": "from the 0.27 eV by which such a contact's cells usually scatter", "chemical_potentials_against_the_elements_eV": {"Al": -0.25, "N": -3.02, "Ta": -0.74}, "cells": [{"contact_face": "(001)", "contact_strains_percent": [-0.8, -4.6], "area_angstrom2": 41.8, "formula": "Al77N45Ta9", "electron_barrier_eV": 2.93, "hole_barrier_eV": 2.67, "interface_energy_J_per_m2": 1.85, "rough_electron_barrier_at_the_opposite_face_eV": 1.63, "k_mesh": [6, 4, 1], "largest_force_eV_per_angstrom": 0.027, "relaxation_settled": true, "thickest_mixed_layer_angstrom": 0.0, "contact_atoms": 41, "contact_atoms_over_3.6_angstrom_from_the_semiconductors": 30, "structure_from_the_learned_potential": {"lattice_angstrom": [[0.0, 5.38, 0.0], [-7.765, -2.69, 0.0], [0.593, 1.518, 37.881]], "species": ["Al", "Ta", "Al", "Ta", "Al", "Ta", "Al", "Al", "Al", "Al", "Al", "N", "N", "N", "N", "N", "Al", "Al", "Al", "Al", "Al", "N", "N", "N", "N", "N", "Al", "Al", "Al", "Al", "Al", "N", "N", "N", "N", "N", "Al", "Al", "Al", "Al", "Al", "N", "N", "N", "N", "N", "Al", "Al", "Al", "Al", "Al", "N", "N", "N", "N", "N", "Al", "Al", "Al", "Al", "Al", "N", "N", "N", "N", "N", "Al", "Al", "Al", "Al", "Al", "N", "N", "N", "N", "N", "Al", "Al", "Al", "Al", "Al", "N", "N", "N", "N", "N", "Al", "Al", "Al", "Al", "Al", "N", "N", "N", "N", "N", "Al", "Al", "Al", "Al", "Al", "Al", "Al", "Al", "Al", "Al", "Al", "Al", "Al", "Al", "Ta", "Ta", "Ta", "Al", "Al", "Al", "Al", "Al", "Al", "Ta", "Ta", "Ta", "Al", "Al", "Al", "Al", "Al", "Al", "Al", "Al", "Al"], "cartesian_positions_angstrom": [[-4.953, -1.41, -14.252], [-7.526, -1.23, -14.286], [-7.466, 1.451, -14.235], [-4.901, 1.27, -14.28], [-2.331, 1.375, -14.226], [-2.324, 4.063, -14.206], [-6.212, -0.021, -12.233], [-3.404, 0.029, -12.174], [-1.262, 2.72, -12.172], [-0.501, 0.072, -12.171], [-4.176, 2.679, -12.167], [-6.212, -0.008, -10.324], [-0.046, -0.003, -10.317], [-4.614, 2.694, -10.309], [-1.526, 2.687, -10.265], [-3.13, 0.001, -10.265], [-6.213, 1.8, -9.731], [-7.752, -0.905, -9.652], [-4.669, -0.902, -9.652], [-1.576, 4.474, -9.637], [-3.082, 1.785, -9.634], [-6.212, 1.797, -7.838], [-7.757, -0.901, -7.787], [-4.665, -0.899, -7.786], [-1.558, 4.48, -7.775], [-3.102, 1.792, -7.772], [-6.212, 0.009, -7.171], [-4.665, 2.687, -7.169], [-7.759, 2.685, -7.17], [-3.111, -0.003, -7.153], [-1.548, 2.686, -7.154], [-6.212, 0.004, -5.289], [-3.107, -0.002, -5.277], [-4.663, 2.688, -5.287], [0.003, -0.002, -5.288], [-1.551, 2.688, -5.277], [0.002, 1.792, -4.67], [-4.662, -0.898, -4.67], [-6.212, 1.793, -4.667], [-1.552, 4.482, -4.669], [-3.108, 1.793, -4.669], [0.0, 1.793, -2.781], [-4.659, -0.897, -2.781], [-6.212, 1.793, -2.781], [-1.553, 4.483, -2.781], [-3.106, 1.793, -2.781], [-6.212, 0.0, -2.193], [-3.106, 0.0, -2.193], [-4.659, 2.69, -2.193], [0.0, 0.0, -2.193], [-1.553, 2.69, -2.193], [-6.212, 0.0, -0.294], [-3.106, 0.0, -0.294], [-4.659, 2.69, -0.294], [0.0, 0.0, -0.294], [-1.553, 2.69, -0.294], [0.0, 1.793, 0.294], [-4.659, -0.897, 0.294], [-6.212, 1.793, 0.294], [-1.553, 4.483, 0.294], [-3.106, 1.793, 0.294], [0.0, 1.793, 2.193], [-4.659, -0.897, 2.193], [-6.212, 1.793, 2.193], [-1.553, 4.483, 2.193], [-3.106, 1.793, 2.193], [-6.212, 0.0, 2.781], [-3.106, 0.0, 2.781], [-4.659, 2.69, 2.781], [0.0, 0.0, 2.781], [-1.553, 2.69, 2.781], [-6.211, 0.0, 4.688], [-3.107, 0.0, 4.688], [-4.659, 2.691, 4.689], [0.001, 0.0, 4.688], [-1.553, 2.689, 4.689], [0.001, 1.793, 5.263], [-4.659, -0.896, 5.265], [-6.212, 1.793, 5.264], [-1.553, 4.484, 5.261], [-3.107, 1.793, 5.263], [-1.552, 4.486, 7.172], [-7.762, -0.896, 7.176], [-3.107, 1.794, 7.177], [-6.211, 1.793, 7.179], [-4.658, -0.895, 7.18], [-1.552, 2.692, 7.735], [-3.104, 0.0, 7.744], [-0.0, 0.001, 7.742], [-4.659, 2.692, 7.744], [-6.211, 0.001, 7.747], [-1.554, 2.683, 9.638], [-0.001, 5.375, 9.653], [-3.103, -0.004, 9.661], [-4.659, 2.689, 9.664], [-6.212, -0.003, 9.669], [-3.1, 1.793, 10.24], [-0.008, 1.785, 10.248], [-6.221, 1.794, 10.257], [-4.651, -0.899, 10.265], [-1.551, 4.459, 10.265], [-3.035, 4.219, 12.893], [-0.436, 4.215, 12.907], [-5.616, -1.156, 12.926], [-5.613, 1.545, 12.958], [-0.434, 1.534, 12.964], [-3.028, 1.547, 12.967], [-1.733, 2.89, 14.994], [-4.322, 0.191, 15.002], [-6.91, 2.886, 15.005], [-1.736, 0.199, 15.074], [-6.906, 0.198, 15.082], [-4.322, 2.884, 15.088], [-5.613, 1.535, 17.209], [-3.025, 4.226, 17.207], [-0.441, 1.547, 17.205], [-5.616, -1.155, 17.209], [-3.026, 1.535, 17.207], [-0.438, 4.237, 17.207], [-1.734, 2.887, 19.351], [-6.913, 2.899, 19.344], [-4.32, 0.179, 19.345], [-6.911, 0.209, 19.337], [-4.322, 2.869, 19.337], [-1.734, 0.197, 19.347], [-0.441, 4.272, 21.485], [-5.616, -1.154, 21.477], [-3.025, 1.5, 21.484], [-0.439, 1.579, 21.493], [-5.616, 1.537, 21.458], [-3.029, 4.189, 21.494]]}, "structure_relaxed_in_r2scan": {"lattice_angstrom": [[0.0, 5.38, 0.0], [-7.765, -2.69, 0.0], [0.593, 1.51, 37.9]], "species": ["Al", "Ta", "Al", "Ta", "Al", "Ta", "Al", "Al", "Al", "Al", "Al", "N", "N", "N", "N", "N", "Al", "Al", "Al", "Al", "Al", "N", "N", "N", "N", "N", "Al", "Al", "Al", "Al", "Al", "N", "N", "N", "N", "N", "Al", "Al", "Al", "Al", "Al", "N", "N", "N", "N", "N", "Al", "Al", "Al", "Al", "Al", "N", "N", "N", "N", "N", "Al", "Al", "Al", "Al", "Al", "N", "N", "N", "N", "N", "Al", "Al", "Al", "Al", "Al", "N", "N", "N", "N", "N", "Al", "Al", "Al", "Al", "Al", "N", "N", "N", "N", "N", "Al", "Al", "Al", "Al", "Al", "N", "N", "N", "N", "N", "Al", "Al", "Al", "Al", "Al", "Al", "Al", "Al", "Al", "Al", "Al", "Al", "Al", "Al", "Ta", "Ta", "Ta", "Al", "Al", "Al", "Al", "Al", "Al", "Ta", "Ta", "Ta", "Al", "Al", "Al", "Al", "Al", "Al", "Al", "Al", "Al"], "cartesian_positions_angstrom": [[-4.941, -1.388, -14.252], [-7.526, -1.237, -14.238], [-7.479, 1.44, -14.238], [-4.91, 1.295, -14.24], [-2.338, 1.377, -14.179], [-2.323, 4.068, -14.161], [-6.194, -0.033, -12.203], [-3.369, 0.044, -12.123], [-1.325, 2.702, -12.126], [-0.489, 0.084, -12.155], [-4.194, 2.684, -12.151], [-6.212, -0.006, -10.28], [-0.041, -0.01, -10.289], [-4.617, 2.703, -10.273], [-1.516, 2.69, -10.212], [-3.132, 0.003, -10.207], [-6.209, 1.801, -9.735], [-7.747, -0.909, -9.657], [-4.669, -0.898, -9.651], [-1.572, 4.476, -9.639], [-3.082, 1.792, -9.641], [-6.212, 1.797, -7.811], [-7.757, -0.903, -7.764], [-4.667, -0.898, -7.759], [-1.556, 4.483, -7.751], [-3.102, 1.796, -7.752], [-6.212, 0.008, -7.176], [-4.665, 2.688, -7.175], [-7.758, 2.685, -7.173], [-3.111, -0.001, -7.164], [-1.547, 2.687, -7.164], [-6.212, 0.005, -5.278], [-3.107, -0.001, -5.27], [-4.662, 2.688, -5.277], [0.004, -0.002, -5.276], [-1.551, 2.688, -5.271], [0.002, 1.793, -4.678], [-4.661, -0.897, -4.679], [-6.212, 1.794, -4.673], [-1.552, 4.483, -4.677], [-3.107, 1.793, -4.678], [0.0, 1.793, -2.781], [-4.659, -0.897, -2.781], [-6.212, 1.793, -2.781], [-1.553, 4.483, -2.781], [-3.106, 1.793, -2.781], [-6.212, 0.0, -2.193], [-3.106, 0.0, -2.193], [-4.659, 2.69, -2.193], [0.0, 0.0, -2.193], [-1.553, 2.69, -2.193], [-6.212, 0.0, -0.294], [-3.106, 0.0, -0.294], [-4.659, 2.69, -0.294], [0.0, 0.0, -0.294], [-1.553, 2.69, -0.294], [0.0, 1.793, 0.294], [-4.659, -0.897, 0.294], [-6.212, 1.793, 0.294], [-1.553, 4.483, 0.294], [-3.106, 1.793, 0.294], [0.0, 1.793, 2.193], [-4.659, -0.897, 2.193], [-6.212, 1.793, 2.193], [-1.553, 4.483, 2.193], [-3.106, 1.793, 2.193], [-6.212, 0.0, 2.781], [-3.106, 0.0, 2.781], [-4.659, 2.69, 2.781], [0.0, 0.0, 2.781], [-1.553, 2.69, 2.781], [-6.211, -0.001, 4.676], [-3.106, -0.001, 4.675], [-4.658, 2.69, 4.677], [0.001, -0.001, 4.676], [-1.553, 2.689, 4.677], [0.002, 1.792, 5.272], [-4.658, -0.897, 5.275], [-6.211, 1.792, 5.274], [-1.553, 4.484, 5.273], [-3.106, 1.791, 5.273], [-1.553, 4.484, 7.168], [-7.762, -0.898, 7.166], [-3.106, 1.789, 7.167], [-6.21, 1.79, 7.169], [-4.658, -0.897, 7.173], [-1.553, 2.688, 7.758], [-3.104, -0.002, 7.772], [0.002, -0.001, 7.765], [-4.657, 2.688, 7.764], [-6.212, -0.002, 7.77], [-1.554, 2.683, 9.643], [0.006, 5.375, 9.662], [-3.104, -0.007, 9.679], [-4.655, 2.684, 9.66], [-6.214, -0.005, 9.674], [-3.098, 1.795, 10.281], [-0.011, 1.786, 10.283], [-6.21, 1.79, 10.285], [-4.658, -0.912, 10.293], [-1.544, 4.456, 10.289], [-3.034, 4.215, 12.876], [-0.461, 4.236, 12.875], [-5.607, -1.184, 12.91], [-5.633, 1.517, 12.932], [-0.434, 1.558, 12.927], [-3.035, 1.55, 12.943], [-1.738, 2.9, 14.981], [-4.325, 0.183, 15.002], [-6.921, 2.883, 15.0], [-1.74, 0.202, 15.062], [-6.911, 0.195, 15.062], [-4.333, 2.881, 15.068], [-5.623, 1.538, 17.211], [-3.032, 4.228, 17.214], [-0.446, 1.544, 17.209], [-5.621, -1.152, 17.216], [-3.033, 1.537, 17.212], [-0.447, 4.235, 17.214], [-1.74, 2.883, 19.376], [-6.922, 2.889, 19.368], [-4.322, 0.193, 19.37], [-6.913, 0.199, 19.36], [-4.331, 2.882, 19.358], [-1.739, 0.194, 19.361], [-0.45, 4.263, 21.528], [-5.622, -1.152, 21.523], [-3.027, 1.509, 21.527], [-0.441, 1.575, 21.526], [-5.623, 1.541, 21.515], [-3.036, 4.194, 21.525]]}}], "notes_on_the_results": {"notes": ["the search could add or remove atoms at the chemical potentials given, as if from a reservoir, and the interface energy includes what that gained; had the two crystals been their only source, with pure elements left over, the same cells would give 2.08 J/m², or less if those elements reacted in turn"]}, "run_times": ["structure search with the learned potential PET-MAD (131 atoms): 669 s on 16 vCPUs (AMD EPYC).", "r²SCAN relaxation in our DFT code (131 atoms): 157 s on 16 vCPUs (Intel Xeon).", "r²SCAN single point in our DFT code (131 atoms): 487 s on 16 vCPUs (AMD EPYC)."]}